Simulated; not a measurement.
{"formula": "Zr2WO4(PO4)2", "space_group": "Pbcn", "property": "point defect", "of": {"defect": "N on O's site", "site": ["O", "8d", 0.0701, 0.3503, 0.8727]}, "method": {"name": "r²SCAN supercell at one k-point, searched from several starting structures in PBEsol, corrected for its size, and set against HSE06's band edges", "program": "VASP 6.6.1, with our DFT code for the band edges and the permittivity, our DFT code for the search for higher spins, and pydefect 0.10.1 for the correction", "known_error": "Twenty-four acceptors' levels were 0.26 eV from measured ones on average, and mostly too deep; formation energies were 0.5 eV off for Schottky and Frenkel pairs, nearly all in halides, and a like calculation of neutral oxygen vacancies was 0.8 eV off."}, "notes": ["N₂ and O₂ are taken as no richer than at 1000 K and 1 bar, and all else is at 0 K.", "The remaining notes are on the crystal's structure and ground state.", "In a wide-gap oxide of Ti, V, Nb, Ta, Mo or W, the gap in r²SCAN is typically 0 to 15% below the measured edge of absorption, by our tests."], "caution": "Some of these results are doubtful; see the notes after them.", "structure": {"cell": {"a": 12.385, "b": 9.23, "c": 9.407}, "sites": [["Zr", "8d", 0.1307, 0.226, 0.0479], ["W", "4c", 0, 0.5384, 0.25], ["P", "8d", 0.1433, 0.1169, 0.3947], ["O", "8d", 0.0279, 0.1698, 0.4168], ["O", "8d", 0.0701, 0.3503, 0.8727], ["O", "8d", 0.0939, 0.4263, 0.1602], ["O", "8d", 0.1517, 0.0449, 0.9289], ["O", "8d", 0.1764, 0.1412, 0.239], ["O", "8d", 0.2192, 0.2008, 0.4935]], "relaxed_in": "r²SCAN", "starting_structure": "a calculated one from the Materials Project"}, "values": {"host_band_gap_eV": 5.28, "stable_charges": null, "transition_levels": [{"charges": "+2/+1", "above_valence_band_eV": null, "below_conduction_band_eV": null}, {"charges": "+1/0", "above_valence_band_eV": null, "below_conduction_band_eV": null}, {"charges": "0/-1", "above_valence_band_eV": 2.04, "below_conduction_band_eV": 3.24}], "formation_energy_with_fermi_level_at_valence_band_top_eV": {"+2": null, "+1": null, "0": 3.77, "-1": 5.81}, "formation_energy_with_fermi_level_in_mid_gap_eV": 3.17, "growth_for_these_energies": {"favours_the_defect": "most", "chemical_potentials_from_elements_at_0_K_eV": {"N": -1.03, "O": -2.29}, "in_equilibrium_with": ["N₂ gas at 1000 K and 1 bar", "solid WO₃ from the Materials Project", "solid W₉O₂₆ (structure by analogy)"]}, "unpaired_electrons": {"+2": null, "+1": null, "0": 1, "-1": 0}, "capture_of_a_carrier": {"charge_before": 0, "captures": "electron", "zero_phonon_line_eV": 3.24, "relaxation_energy_eV": null, "mean_phonon_energy_meV": null, "huang_rhys_factor": null, "classical_barrier_to_nonradiative_capture_eV": null, "emission_peak_if_radiative_eV": null, "emission_width_at_300_K_eV": null}}, "ground_state": {"method": "r²SCAN", "program": "our DFT code", "energy_above_hull_meV_per_atom": 5, "magnetic_order": "none"}, "notes_on_the_results": {"notes": ["Charges from +3 to −1 were calculated, in a supercell of 68 atoms whose images lie 9.2 Å apart. There, at one mean-value k-point, away from Γ, VASP relaxed 19 defect structures with PBEsol, and then, with r²SCAN, the best at each charge that the defect held. A relaxation stops, often at its first step in the second functional, once it is predicted to gain under 4 meV more in the first or 8 meV in the second, and that gain is counted. One that runs out of steps may have up to 50 meV left. The size correction (after Kumagai and Oba) uses a static permittivity of 8.0 to 9.4 by axis. Of three sites it is on the one that is lowest at a charge of −1, by 0.65 and 0.73 eV in PBEsol. Its other charges were started only there, and on another site its levels may differ. Of the six sites that O has, only three were calculated.", "Aligned by the mean electrostatic potential, HSE06's valence-band top lies 0.78 eV below r²SCAN's, and its conduction-band bottom 0.36 eV above r²SCAN's, whose gap is 4.14 eV with the supercell's settings. These values leave out spin–orbit coupling, which narrows the ground state's gap by 0.02 eV. Unless it is said below, a deep level stays put while those edges move, so its depth changes by that edge's shift.", "At a charge of −1, it has 1 W at 1.75 Å and 1 Zr at 2.10 Å, where O had 1 W at 1.77 Å and 1 Zr at 2.14 Å. At a charge of 0, with one unpaired electron and 66% of the atoms' spin on one N, it has 1 W at 1.85 Å and 1 Zr at 2.22 Å, where O had 1 W at 1.77 Å and 1 Zr at 2.14 Å. At a charge of +1, it has 1 O at 1.45 Å, 1 W at 1.90 Å and 1 Zr at 2.23 Å, where O had 1 W at 1.77 Å and 1 Zr at 2.14 Å, and lies 0.7 Å off the site, and one O atom has moved 0.8 Å towards the defect's site. At a charge of +2, with one unpaired electron and 59% of the atoms' spin on one N, it has 1 O at 1.35 Å and 1 Zr at 2.31 Å, where O had 1 W at 1.77 Å and 1 Zr at 2.14 Å (of which 1 W is now 2.07 Å away), and lies 0.8 Å off the site, and one O atom has moved 0.9 Å towards the defect's site.", "These energies put the crystal 5 meV per atom above its competing phases of other formulas, which is within the functional's error, so it is taken as level with them, which narrows the chemical potentials' range or fixes them.", "Where a closed shell's last filled and first empty orbitals lay close in energy and were at least partly localised, our DFT code relaxed it in r²SCAN both without spin and as a triplet. For the charge of +3, where they lay 0.03 eV apart, the triplet puts a hole into the valence band, and so isn't counted as a state of the defect; its total energy is 0.45 eV lower than the closed shell's. With the true, wider gap the defect might hold such a triplet, so the spin at +3 is unsure in r²SCAN. No state with opposed spins and no net moment was sought.", "For the charge of +3 the higher spin is passed over only for how its spread carriers are counted. With the true, wider gap the defect might hold them otherwise than in r²SCAN, and that spin might then be the lower. So the energy at a charge of +3 turns on that, and isn't settled. That leaves the list of stable charges unsettled.", "At a charge of 0 the defect can capture an electron from the conduction-band bottom, which frees 3.24 eV. The energy that the atoms then give to phonons is too sensitive to the small forces that were left on the initial structure, so it isn't given, and nor is what follows from it. Any error in HSE06's gap passes into these energies. The electron is taken from its band's edge, though by this method it first traps itself in this crystal, by 0.84 eV, which would lower the zero-phonon line by as much.", "The spin isn't settled, since with two unpaired electrons the charge of +1 lies only about 0.06 eV higher than with none.", "This method gives each carrier all of its band edge's move from r²SCAN to HSE06, or none of it, though a carrier may really take a part. Carriers that several atoms near the defect share are given none, which may leave the calculated state too low at a charge of +3, +2 and 0. So the energy at a charge of +3 turns on that, and isn't settled.", "By this method, the last hole at a charge of +2 is bound hardly more deeply, if at all, than one that traps itself in the perfect crystal, which gains 0.88 eV with its self-interaction avoided. So it may belong or pass to the host, and that charge may not be stable. The charge +1 came out stable by no more than this method's error, so it may not be stable at all. Each charge's spin was chosen at a k-point that splits degenerate levels, and in PBEsol unless another came close there or a triplet was run as above, so a higher one may be the true one. Only the nearest neighbours are listed, so longer bonds may be left out. In such a compound of W, HSE06's gap may be too wide as well as too narrow, and the levels' depths err with it. The edges' error also passes into the formation energies of charged states, and of those with a shallow or localised carrier.", "With two or more holes, this defect may have a lower structure than the search found, since the atoms around it can then bond or move in more ways than were tried. So the values that this is likeliest to change aren't given, and the others are for the structures that were found."]}, "run_times": {"this_property": ["Our DFT code, HSE06 single point with band energies (68 atoms, 4 k-points, bands at 3 k-points): 6.5 min on 32 vCPUs (AMD EPYC).", "Our DFT code, r²SCAN single point with band energies (68 atoms, 24 k-points, bands at 4 k-points): 24 s on 16 vCPUs (AMD EPYC).", "Our DFT code, r²SCAN DFPT Γ-point phonons, permittivity and Born charges with their ground state (68 atoms, 8 k-points, further k-points of its own for the field's response): 4.9 min on 16 vCPUs (AMD EPYC).", "pydefect, finite-size charge corrections, 24 runs: 2 to 3 s each on 4 vCPUs (AMD EPYC), summing to 64 s.", "Our DFT code, r²SCAN relaxation of a supercell's atoms, to compare its spins, 2 runs (68 atoms, 1 k-point): 2.5 min (4 steps) and 8.8 min (spin-polarised, 7 steps) on 4 vCPUs (Intel Xeon).", "Its runs, timed or not, include those on the perfect crystal, and any on an element, but not those behind its hull of competing phases."]}}